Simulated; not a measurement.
{"formula": "BiOCl", "space_group": "P4/nmm", "property": "the optical frequencies, with the atoms that move in each", "method": {"name": "lattice dynamics at Γ, starting from the crystal as relaxed in r²SCAN0", "program": "our DFT code", "run_in": "r²SCAN0", "as_run": ["Our DFT code calculated the vibrations at Γ by perturbation theory in r²SCAN0, for the relaxed crystal."], "in_general": "The harmonic frequencies at the zone centre of the primitive cell are calculated in the ground state's own method and magnetic order, for a metal or an insulator. They leave out the longitudinal shift, anharmonicity and the rest of the zone, so they can't show that a crystal is stable. Against 15 or more crystals' measurements, r²SCAN's and HSE06's highest frequency was typically 2 or 3% off, more if soft. Our DFT code gives the force constants, or VASP the forces on displaced atoms, from which our own scripts take them. The scripts impose the crystal's symmetry and the acoustic sum rule, and find the modes."}, "notes": ["Our DFT code calculated the vibrations at Γ by perturbation theory in r²SCAN0, for the relaxed crystal."], "values": {"lowest_optical_vibration_at_Γ_in_cm⁻¹": 65, "highest_vibration_at_Γ_without_the_longitudinal_shift_in_cm⁻¹": 513}, "structure": {"origin_choice": 2, "cell": {"a": 3.866, "c": 7.579}, "sites": [["Bi", "2c", 0.25, 0.25, 0.1637], ["O", "2a", 0.75, 0.25, 0], ["Cl", "2c", 0.25, 0.25, 0.6575]], "relaxed_in": "r²SCAN0", "starting_structure": "a measured one from the Crystallography Open Database"}, "notes_on_the_results": {"notes": ["Optical vibrations at Γ in cm⁻¹, each with the element that has the largest share of its kinetic energy: 65 (×2, 99% Bi), 76 (×2, 77% Cl), 138 (85% Cl), 138 (×2, 99% Cl), 148 (69% Bi), 204 (69% Cl), 286 (×2, 89% O), 414 (100% O), 461 (×2, 100% O), 513 (94% O). In a polar crystal these are the transverse frequencies.", "Each element's frequency in cm⁻¹, if one of its atoms moved in every primitive cell, all in step, with the other atoms held, as a root mean square over sites and directions: Bi 97, O 406 and Cl 141. That leaves out the forces between an atom and its own copies, the nearest 3.9 Å away, so an atom that moved alone could be far faster. The root mean square of all the frequencies at Γ, with the three acoustic ones as zero, is 254 cm⁻¹."]}, "run_times": {"this_calculation": ["Our DFT code, r²SCAN0 DFPT Γ-point phonons with their ground state (6 atoms, 72 k-points): 2.7 min on 16 vCPUs (Intel Xeon)."]}}